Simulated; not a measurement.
{"formula": "TlZnVF6", "space_group": "Imma", "property": "altermagnetism and spin splitting", "method": {"name": "r²SCAN+U (U = 1 eV on V)", "program": "dft", "known_error": "Its classing of a given order agreed with a second analysis for all 137 antiferromagnets in our tests, and r²SCAN overstated the largest splitting by 40% in the one metal that we set against photoemission (Yang et al., arXiv:2405.12575)."}, "notes": ["These values belong to the calculated collinear order, which may well not be the real one, and another order would have others.", "The remaining notes are on the crystal's structure and ground state.", "In our tests on five chlorides and bromides, the gap in r²SCAN with a U was up to 1.5 eV too narrow. We have tested no fluoride, whose gap may be several eV too narrow.", "r²SCAN+U can choose the wrong magnetic order, or give one to a crystal that really has none."], "caution": "Some of these results are doubtful; see the notes after them.", "structure": {"cell": {"a": 7.184, "b": 7.465, "c": 10.368}, "sites": [["Tl", "4e", 0, 0.25, 0.5876], ["Zn", "4c", 0.25, 0.25, 0.25], ["V", "4a", 0, 0, 0], ["F", "4e", 0, 0.25, 0.3295], ["F", "4e", 0, 0.25, 0.9367], ["F", "16j", 0.1927, 0.0507, 0.1222]], "relaxed_in": "r²SCAN+U (U = 1 eV on V)", "starting_structure": "a calculated one from the Alexandria database"}, "values": {"is_altermagnet": true, "largest_spin_moment_within_a_sphere_μB": 1.52, "wave_type": "d", "mean_splitting_in_the_top_1_eV_of_filled_states_eV": 0.012, "mean_splitting_in_the_bottom_1_eV_of_empty_states_eV": 0.015, "largest_splitting_in_those_filled_states_eV": 0.068, "is_clearly_below_other_sorts_of_order": false, "best_other_order_less_best_altermagnet_meV_per_magnetic_atom": 0.0}, "ground_state": {"method": "r²SCAN+U", "program": "dft", "energy_above_hull_meV_per_atom": 14, "magnetic_order": "antiferromagnetic"}, "notes_on_the_results": {"notes": ["In the calculated order, spins are opposed in all of the V–V pairs at 3.73 Å. The real crystal's pattern can be another.", "It is an altermagnet, of d-wave type. No translation or inversion takes one spin's atoms to the other's, but a twofold rotation does. So the two spins' bands are split, with a sign that changes across two surfaces through Γ. Of the orders that were searched, the best that isn't an altermagnet lies within 0.5 meV per V of it, which is too close to rank. That compares the best order of each sort on the structure and k-points of the search's rougher runs, and so leaves out what each gains by relaxing. An order that alternates from cell to cell is no altermagnet. For each of the 4 distinct ways to double the cell, the one that is most like this order was also run, with no atom moved from this order's own relaxed structure. The lowest of those, which alternates across the (101) planes, lies within 0.5 meV per V of it, which is too close to rank. The energy that is given for the best other order counts the lowest of the doubled cells too.", "The splittings leave out spin–orbit coupling, and are between each band and the same band of the other spin at its k-point. A mean splitting is over a mesh of 251 k-points that is skewed to keep off the planes where symmetry allows no splitting. The largest splitting found in the top 1 eV of the filled states is 0.068 eV, between −0.07 and 0.00 eV from the valence top, at the zone-boundary point k = (0, 0.5, 0.5). Bands are paired in order of energy, which understates a splitting where they cross. Here k is in the reciprocal axes of the conventional cell."]}, "run_times": {"this_property": ["r²SCAN+U single point with band energies (18 atoms, 144 k-points, bands at 125 k-points, spin-polarised): 41 s on 16 vCPUs (Intel Xeon).", "r²SCAN+U single point, 5 runs (spin-polarised): from 8 s to 36 s (both of those: 36 atoms, 32 k-points) on 16 vCPUs, summing to 1.7 min.", "Together these used 38 vCPU-minutes."]}}